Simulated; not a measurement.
{"formula": "Ca2AuSn", "space_group": "P4/mmm", "property": "relaxed structure and formation energy", "method": {"name": "r²SCAN", "program": "dft", "known_error": "On alloys and other crystals with few anions or none in our tests, it missed measured formation enthalpies by 0.05 eV per atom and volumes by 1.5% on average. Its competing phases and elements may have used any of our builds. Put on one zero, their energies agreed within 0.13 meV per atom in nine of ten, but about one magnetic run in fifty ended in another state."}, "notes": ["A learned potential took the relaxation's first steps, and DFT finished it. No distortion of lower symmetry was looked for, except any that an order of spins or orbitals brings, so the crystal may be unstable against one.", "The values with spin–orbit coupling rest on a further run, with no atom moved. All the others leave it out.", "The hull is built from a list of measured and predicted phases of these elements, in the same method. Most of those were relaxed by a learned potential and then loosely by DFT, which in a few left the potential's cell as it was.", "In our tests the cohesive energies of 22 transition metals missed by 0.4 eV per atom on average, and a compound carries its elements' errors in proportion.", "The states at the Fermi level are averaged over about 0.1 eV.", "The formation energy is relative to fcc Ca, fcc Au and grey Sn.", "r²SCAN puts grey tin, the reference for Sn, about 0.1 eV per atom too far below white tin, the metal (against the real difference in Mehl et al., arXiv:2010.07168). So a metal's formation energy can be about 0.1 eV too high for each Sn atom, as our fit to measured intermetallics also finds, with a wide scatter. That changes its energy above the hull only where elemental Sn is a competing phase."], "caution": "Some of these results are doubtful; see the notes after them.", "values": {"formation_energy_eV_per_atom": -0.771, "energy_above_hull_meV_per_atom": 34, "cohesive_energy_eV_per_atom": 3.48, "band_gap_eV": 0.0, "states_at_fermi_level_per_eV_per_atom": 0.42, "unenhanced_sommerfeld_coefficient_mJ_per_K2_per_mol_of_atoms": 0.99, "density_g_per_cm3": 6.39, "volume_Å3_per_atom": 25.72, "magnetic_order": "none", "formation_energy_with_spin_orbit_eV_per_atom": -0.772, "band_gap_with_spin_orbit_eV": 0.0, "states_at_fermi_level_with_spin_orbit_per_eV_per_atom": 0.39, "dimensions_of_bonding": 3, "is_polar": false, "nearest_neighbours_Å": {"Ca–Au": 3.12, "Ca–Sn": 3.35}, "neighbours": {"Ca": "4 Au at 3.12 Å, 4 Sn at 3.35 Å and 5 Ca (4 at 3.59 and 1 at 3.63 Å)", "Au": "8 Ca at 3.12 Å and 4 Au at 3.59 Å", "Sn": "8 Ca at 3.35 Å and 4 Sn at 3.59 Å"}, "lowest_mixture_of_other_formulas": [{"formula": "Ca3Au3Sn", "space_group": "Pnma", "share_of_atoms": 0.583, "formation_energy_eV_per_atom": -0.839, "structure_is_by_analogy": true}, {"formula": "Ca2Sn", "space_group": "Pnma", "share_of_atoms": 0.25, "formation_energy_eV_per_atom": -0.766, "structure_is_from": "the Materials Project"}, {"formula": "CaSn", "space_group": "Cmcm", "share_of_atoms": 0.167, "formation_energy_eV_per_atom": -0.75, "structure_is_from": "the Materials Project"}], "energy_above_that_mixture_meV_per_atom": 34}, "structure": {"cell": {"a": 3.586, "c": 8.003}, "sites": [["Ca", "2g", 0, 0, 0.2268], ["Au", "1c", 0.5, 0.5, 0], ["Sn", "1d", 0.5, 0.5, 0.5]], "relaxed_in": "r²SCAN", "before_relaxation": {"source": "a calculated one from the Alexandria database", "space_group": "P4/mmm", "cell": {"a": 3.625, "c": 7.973}, "sites": [["Ca", "2g", 0, 0, 0.2305], ["Au", "1c", 0.5, 0.5, 0], ["Sn", "1d", 0.5, 0.5, 0.5]]}}, "notes_on_the_results": {"notes": ["Learned potentials relaxed some other structures of this formula and put them higher, and DFT didn't calculate them, so one may still be lower. The nearest is in space group Fm-3m, and is estimated to lie about 15 meV per atom higher.", "The relaxed crystal is itself among the listed phases, one from Alexandria.", "No lower state came from starting with parallel or opposed spins."]}, "run_times": {"relaxation_and_ground_state": ["The learned potential PET-MAD, first guess at the structure, which DFT may not use (4 atoms): 10 s on 4 vCPUs (Intel Xeon).", "r²SCAN single point, 11 runs: from 5 s (4 atoms, 300 k-points, light settings) to 20 s (8 atoms, 192 k-points, spin-polarised, light settings) on 4 vCPUs (AMD EPYC), summing to 1.7 min.", "r²SCAN relaxation (4 atoms, 384 k-points, 5 steps): 10 s on 4 vCPUs (AMD EPYC).", "r²SCAN relaxation (4 atoms, 1,944 k-points, 5 steps): 14 s on 16 vCPUs (AMD EPYC).", "r²SCAN single point with band energies (4 atoms, 432 k-points, bands at 205 k-points): 11 s on 4 vCPUs (AMD EPYC).", "r²SCAN single point with density of states (4 atoms, 1,600 k-points): 14 s on 4 vCPUs (AMD EPYC).", "r²SCAN+SOC single point with density of states (4 atoms, 1,600 k-points): 25 s on 16 vCPUs (AMD EPYC).", "Together these used 20 vCPU-minutes."]}}